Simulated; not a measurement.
{"formula": "La4RhAu", "space_group": "P4/mcc", "property": "plasma frequency and Fermi velocity", "method": {"name": "r²SCAN", "program": "The DFT code and BoltzTraP2 26.3.1", "known_error": "In our tests on 28 metals, its plasma frequencies missed the measured ones by 13% in the median and were mostly too high, most of all in the magnets Fe and FeSn, at 1.7 and 2.6 times the measured."}, "notes": ["BoltzTraP2 interpolated the bands from 686 irreducible k-points. The sums over the Fermi surface are at 300 K, without spin–orbit coupling. The plasma frequency is Drude's, unscreened. All electrons are taken to have one mean free path λ, which isn't calculated. Correlations that make electrons heavier are left out.", "These are the figures of the magnetic order that is given, and can change much with that order."], "caution": "The crystal's structure or ground state is in some doubt; see the notes after the results.", "values": {"plasma_frequency_eV": 2.58, "rms_fermi_velocity_1e5_m_per_s": 2.88, "resistivity_times_mean_free_path_1e-16_ohm_m2": 22.9, "lowest_plasma_frequency_eV": 2.56, "highest_plasma_frequency_eV": 2.62, "resistivity_times_mean_free_path_along_best_axis_1e-16_ohm_m2": 21.7, "resistivity_times_mean_free_path_along_worst_axis_1e-16_ohm_m2": 23.6}, "structure": {"cell": {"a": 7.355, "c": 6.587}, "sites": [["La", "8m", 0.169, 0.3114, 0], ["Rh", "2a", 0, 0, 0.25], ["Au", "2c", 0.5, 0.5, 0.25]], "relaxed_in": "r²SCAN", "starting_structure": "a calculated one from the Alexandria database"}, "ground_state": {"method": "r²SCAN", "program": "dft", "energy_above_hull_meV_per_atom": null, "magnetic_order": "antiferromagnetic"}, "notes_on_the_results": {"notes": ["The plasma frequency is 2.56 eV in the ab plane and 2.62 along c, with a root mean square of 2.58. On their own k-mesh, these sums have 0.91 states per eV and atom at the Fermi level.", "The resistivity times λ is 23.6 × 10⁻¹⁶ Ω m² in the ab plane and 21.7 along c, with a harmonic mean of 22.9.", "The remaining notes are on the crystal's structure and ground state.", "The spin density's absolute value adds up to 1.98 μB per formula unit, and the moments within atomic spheres, without their signs, to 0.08. Before it's relaxed, this state lies 9.5 meV per atom below the one without spin. DFT often gives a metal weak moments that the real one lacks, so this one's may not be real.", "A further run with spin–orbit coupling ended with markedly other moments than the ground state's, which may or may not be the coupling's doing.", "The energy above the hull has no value, since the competing phases weren't searched for spins that no one atom holds, which could lower them too. The crystal's state without spin lies at least 95 meV per atom above the hull, by our list of measured and predicted phases in the same method, and perhaps much more."]}, "run_times": {"this_property": ["r²SCAN single point with band energies, 2 runs (12 atoms, 250 k-points, spin-polarised): 3.9 min (bands at 45 k-points) and 6.0 min (bands at 112 k-points) on 4 vCPUs (Intel Xeon).", "r²SCAN single point with band energies, 6 runs (12 atoms, 250 k-points, spin-polarised): from 1.8 min (bands at 275 k-points) to 9.0 min (bands at 343 k-points) on 16 vCPUs (Intel Xeon), summing to 23 min.", "BoltzTraP2, band interpolation and Boltzmann transport, 4 runs (12 atoms): from 3 s (18 bands, 45 irreducible k-points) to 12 s (20 bands, 686 irreducible k-points) on 4 vCPUs, summing to 26 s.", "Together these used 6.9 vCPU-hours."]}}